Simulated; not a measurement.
{"formula": "Cu5Cr2O2(PO4)4", "space_group": "C2/m", "property": "magnetic ordering temperature, exchange couplings and magnons", "method": {"name": "r²SCAN+U (U = 3 eV on Cu and 1 eV on Cr) fit to collinear orders' energies, with a classical Monte Carlo", "program": "The DFT code and UppASD 6.0.2", "known_error": "On oxides and fluorides with a U it was mostly too low, and came within a quarter of the measured ordering temperature for 7 of 9 in our first test but only 1 of 11 in a second, where it gave 0.1 to 2 times the measured one, and it was far too high for a ferromagnetic iodide."}, "notes": ["These values belong to the calculated collinear order, which may well not be the real one, and another order would have others.", "The couplings are from the energies of collinear orders, with the relaxed crystal held. 23 runs were made, in cells of up to 58 atoms. The k-meshes have 18 to 30 points.", "Without a U, this fit gave KCuF₃ five times its measured temperature, so with spins on Cu its temperatures may be far too high.", "The Curie–Weiss temperature is much rougher than an ordering temperature, and can have the wrong sign where couplings compete.", "A coupling's neighbours are the number of such pairs that an atom of its first site has, on average.", "With a U the couplings and magnons may still be too strong. Classical spins order too low, which can hide that in the temperature.", "An element's sites are numbered as they come in the structure.", "The remaining notes are on the crystal's structure and ground state.", "In our tests on ten oxides and oxychlorides of divalent Cu, the gap in r²SCAN with a U missed measured ones by 0.4 eV on average, and was from 1.0 too narrow to 0.4 too wide.", "r²SCAN+U can choose the wrong magnetic order, or give one to a crystal that really has none."], "caution": "Some of these results are doubtful; see the notes after them.", "values": {"curie_temperature_K": 24, "mean_field_temperature_K": 126, "curie_weiss_temperature_K": -88, "model_keeps_the_order": true, "magnon_bandwidth_meV": 44, "mean_spins_with_what_they_induce_μB": {"Cu1": 1.0, "Cu2": 1.0, "Cr": 3.0}, "chief_couplings": [{"pair": "Cu2–Cr", "distance_Å": 2.91, "neighbours": 1, "spins": "opposed", "J_meV": -4.7}, {"pair": "Cu2–Cr", "distance_Å": 3.33, "neighbours": 1, "spins": "opposed", "J_meV": -15.3}, {"pair": "Cu2–Cr", "distance_Å": 5.3, "neighbours": 1, "spins": "opposed", "J_meV": -3.0}, {"pair": "Cr–Cr", "distance_Å": 3.0, "neighbours": 1, "spins": "parallel", "J_meV": 5.2}, {"pair": "Cu2–Cu2", "distance_Å": 3.26, "neighbours": 1, "spins": "parallel", "J_meV": -7.0}, {"pair": "Cu1–Cr", "distance_Å": 4.82, "neighbours": 4, "spins": "opposed", "J_meV": -1.5}]}, "structure": {"cell": {"a": 12.978, "b": 6.354, "c": 8.293, "beta": 112.05}, "sites": [["Cu", "2a", 0, 0, 0], ["Cu", "8j", 0.1229, 0.2431, 0.7692], ["Cr", "4i", 0.3924, 0, 0.5287], ["P", "4i", 0.1268, 0, 0.4101], ["P", "4i", 0.3432, 0, 0.904], ["O", "4i", 0.0233, 0, 0.2383], ["O", "4i", 0.2144, 0, 0.861], ["O", "4i", 0.2318, 0, 0.3713], ["O", "4i", 0.3636, 0, 0.7374], ["O", "4i", 0.4448, 0, 0.3369], ["O", "8j", 0.1116, 0.2965, 0.9927], ["O", "8j", 0.1163, 0.1922, 0.5178]], "relaxed_in": "r²SCAN+U (U = 3 eV on Cu and 1 eV on Cr)", "starting_structure": "a calculated one from the Open Quantum Materials Database"}, "ground_state": {"method": "r²SCAN+U", "program": "dft", "energy_above_hull_meV_per_atom": 0, "magnetic_order": "ferrimagnetic", "kind_of_order_is_decided_in_this_method": false}, "notes_on_the_results": {"notes": ["They are fitted to E = −Σ J e·e over pairs of unit vectors, so a positive J favours parallel spins. There are 16 couplings, out to 5.4 Å, which take in those of longer bonds. Of the couplings, 10 are too small to tell from none, and taken as none. The fit misses the energies by 0.77 meV per spin, where those energies span 28 meV per spin. With only 7 of the couplings it misses by 1.6, so the others may be standing in for something else, and the results are rough.", "All of one atom's couplings add up to: Cu1 +5.97, Cu2 +16.0, Cr +54.2 meV. In such a sum each counts as positive where it favours this order. In the model, parallel spins lie 28 meV per spin above this order, with the structure held.", "In the model this order is stable against every small turn, so no spiral, canting or other order lies lower.", "In one direction its order has next to no stiffness, since its layers or chains are hardly coupled or since couplings cancel, and a lone layer or chain of such spins never quite orders. So the Monte Carlo's figure is only an estimate: the temperature at which the order spreads across the finite sample that was simulated, or across one of its layers. Whether and where the real crystal orders would depend on its anisotropy and on quantum fluctuations, which are left out. In a ferrimagnet the Curie–Weiss temperature describes only the susceptibility far above the transition, and says little about the transition itself.", "The magnons are from linear spin-wave theory without anisotropy, and some spins twist almost freely, at least in one direction, so no stiffness is given for the long waves.", "With the same couplings, quantum spins that all had one S would have mean-field and Curie–Weiss temperatures (S + 1)/S times as large as these classical ones. But the model's moments differ in size, and if the real spins do too, no such factor holds.", "The remaining notes are on the crystal's structure and ground state.", "The magnetic order is undecided, since the lowest states are too close to rank with confidence.", "The gap depends on the order: in r²SCAN+U and on the same k-points, another state, with opposed spins and no net moment, has a gap that is 0.07 eV wider."]}, "run_times": {"this_property": ["r²SCAN+U single point, 23 runs (spin-polarised): from 11 s (29 atoms, 30 k-points) to 36 s (58 atoms, 18 k-points) on 16 vCPUs (AMD EPYC), summing to 8.0 min.", "UppASD, classical Heisenberg Monte Carlo temperature scan with the model's ground state and spin waves (7 spins and 19 couplings per cell, supercells of some thousands of spins): 32 s on 16 vCPUs (AMD EPYC).", "Together these used 2.3 vCPU-hours."]}}